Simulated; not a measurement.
{"formula": "BaBrF", "space_group": "P4/nmm", "property": "band gap", "method": {"name": "HSE06, without phonons or spin–orbit coupling, but for the values that name the coupling", "program": "dft"}, "notes": ["The change that spin–orbit coupling makes to the gap is from HSE06 made self-consistent with it."], "values": {"band_gap_eV": 6.06, "gap_type": "direct", "valence_top_at": "Γ", "conduction_bottom_at": "Γ", "least_direct_gap_eV": 6.06, "band_gap_with_spin_orbit_eV": 5.87, "least_direct_gap_with_spin_orbit_eV": 5.87}, "measured": ["The measured optical gap is 7.6 eV, at an unstated temperature, from the excitation spectrum's threshold, taken here to be of the form with space group P4/nmm (quoted by Inerbaev et al., Materials, 2024).", "A measured optical gap includes the effect of vibrations, which usually narrow it, by as much as 1 eV in the widest gaps. The exciton's binding lowers it too, and only some calculations include that. It can lie above a calculated one where the gap is indirect or forbidden, or where it is read from a Tauc plot, which depends on the kind of transition that is assumed.", "Measured: band gap 8.3 eV (excitation spectrum threshold).", "Measured: optical gap 7.6 eV (excitation spectrum threshold)."], "structure": {"origin_choice": 2, "cell": {"a": 4.497, "c": 7.394}, "sites": [["Ba", "2c", 0.25, 0.25, 0.1913], ["Br", "2c", 0.25, 0.25, 0.6506], ["F", "2a", 0.75, 0.25, 0]], "relaxed_in": "r²SCAN+rVV10", "starting_structure": "a measured one from the Crystallography Open Database"}, "ground_state": {"method": "r²SCAN+rVV10", "program": "dft", "energy_above_hull_meV_per_atom": 0, "band_gap_eV": 5.31, "magnetic_order": "none"}, "notes_on_the_results": {"on_the_method": {"known_error": "In our tests on 19 halides to which it gave over 6 eV, HSE06 was 2 eV narrower than the measured gap on average."}}, "run_times": {"this_property": ["HSE06 single point with band energies (6 atoms, 75 k-points, bands at 5 k-points): 12 s on 16 vCPUs (AMD EPYC).", "r²SCAN+SOC single point with band energies (6 atoms, 36 k-points, with a search for the band edges over many further k-points): 4 s on 16 vCPUs (AMD EPYC).", "HSE06+SOC single point (6 atoms, 75 k-points): 26 s on 16 vCPUs (AMD EPYC).", "r²SCAN single point, 2 runs (6 atoms): 6 s (75 k-points) and 7 s (294 k-points) on 4 vCPUs (AMD EPYC).", "r²SCAN single point with band energies, 2 runs (6 atoms, 75 k-points): 4 s (bands at 3 k-points) and 9 s (bands at 63 k-points) on 4 vCPUs (AMD EPYC).", "Together these used 13 vCPU-minutes."]}}